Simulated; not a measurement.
{"formula": "Rb3KMg2Cl8", "space_group": "P-3m1", "property": "band gap", "method": {"name": "HSE06, without phonons or spin–orbit coupling, but for the values that name the coupling", "program": "dft"}, "structure": {"cell": {"a": 7.437, "c": 9.306}, "sites": [["Rb", "1a", 0, 0, 0], ["Rb", "2d", "1/3", "2/3", 0.3915], ["K", "1b", 0, 0, 0.5], ["Mg", "2d", "1/3", "2/3", 0.8155], ["Cl", "2d", "1/3", "2/3", 0.0597], ["Cl", "6i", 0.1713, 0.8287, 0.7043]], "relaxed_in": "r²SCAN+rVV10", "starting_structure": "a calculated one from the Alexandria database"}, "values": {"band_gap_eV": 6.23, "gap_type": "direct", "valence_top_at": "Γ", "conduction_bottom_at": "Γ", "least_direct_gap_eV": 6.23, "band_gap_with_spin_orbit_eV": 6.19}, "ground_state": {"method": "r²SCAN+rVV10", "program": "dft", "energy_above_hull_meV_per_atom": 86, "band_gap_eV": 5.5, "magnetic_order": "none"}, "notes_on_the_results": {"notes": ["The gap with spin–orbit coupling is HSE06's, less the 0.04 eV that the coupling takes from the gap in r²SCAN on this structure."], "on_the_method": {"known_error": "In our tests on 19 halides to which it gave over 6 eV, HSE06 was 2 eV narrower than the measured gap on average."}}, "run_times": {"this_property": ["HSE06 single point with band energies (14 atoms, 18 k-points, bands at 2 k-points): 18 s on 16 vCPUs (Intel Xeon).", "r²SCAN single point, 2 runs (14 atoms): 10 s (18 k-points) and 19 s (100 k-points) on 4 vCPUs (Intel Xeon).", "r²SCAN single point with band energies, 2 runs (14 atoms, 18 k-points): 13 s (bands at 4 k-points) and 25 s (bands at 24 k-points) on 4 vCPUs (Intel Xeon).", "r²SCAN+SOC single point with band energies (14 atoms, 18 k-points, with a search for the band edges over many further k-points): 8 s on 16 vCPUs (Intel Xeon).", "Together these used 11 vCPU-minutes.", "Of these, the runs added for a study of the band edges with spin–orbit coupling (methods run: r²SCAN, r²SCAN+SOC) used 6.6 vCPU-minutes.", "A calculation may also rest on runs that weren't added for it."]}}